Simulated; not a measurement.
{"formula": "Ti3VS6", "space_group": "P-31c", "property": "magnetocrystalline anisotropy and orbital moments", "method": {"name": "r²SCAN with spin–orbit coupling, in the projected form, by second variation, summed by tetrahedra", "program": "dft", "known_error": "On 20 ferromagnetic metals in our tests, given their measured structures and orders, it had the measured easy direction for 16 and the anisotropy constant within a factor of two for 10, but another order can reverse its sign. r²SCAN has no unique form for spins that can tilt. On 60 random magnets with small cells, in the DFT code but with smearing, older PAW data and coarser k-meshes, the spin–orbit part in its multicollinear form, which we trust less, differed from the projected form's by a median of 21%, and had the other sign for 6. In the projected form, second variation came within 10% of self-consistent runs for 56 of the 58 of those that had both."}, "notes": ["The anisotropy is for 0 K, and includes the dipolar energy. We haven't tested the orbital moments against measurements.", "An element's sites are numbered as they come in the structure.", "The remaining notes are on the crystal's structure and ground state.", "Without a U, r²SCAN can turn an insulating sulfide or selenide with moments into a metal, as r²SCAN did GaV₄S₈ in our tests, though most such metals had no gap in HSE06 either.", "r²SCAN can give a metal moments that are too large, or that the real one lacks, and can choose the wrong order."], "structure": {"cell": {"a": 5.908, "c": 11.735}, "sites": [["Ti", "2b", 0, 0, 0], ["Ti", "4f", "1/3", "2/3", 0.5051], ["V", "2c", "1/3", "2/3", 0.25], ["S", "12i", 0.0045, 0.3355, 0.1236]], "relaxed_in": "r²SCAN", "starting_structure": "a calculated one from the Open Quantum Materials Database"}, "values": {"anisotropy_constant_MJ_per_m3": 0.0041, "anisotropy_energy_meV_per_magnetic_atom": 0.0045, "easy_axis": "c", "direction_is_clear_of_the_k_point_error": false, "orbital_moments_μB": {"spins along c": {"Ti2": 0.0, "V": -0.027}, "spins along [1 −1 0]": {"Ti2": -0.002, "V": -0.021}}}, "ground_state": {"method": "r²SCAN", "program": "dft", "energy_above_hull_meV_per_atom": 0, "magnetic_order": "antiferromagnetic"}, "notes_on_the_results": {"notes": ["In the calculated order, spins are parallel out to 5.91 Å, and opposed in all of the V–V pairs at 6.79 Å and in all at 9.00 Å. The real crystal's pattern can be another.", "Spin–orbit coupling is added to the collinear state by second variation. In r²SCAN the spin moments within atomic spheres are Ti2 ±0.03, V ±1.98 μB.", "The easy axis comes out as c. Spins at right angles to it, along [1 −1 0], cost 0.0045 meV per magnetic atom more, so K = 0.0041 MJ/m³, to within about 0.0058 from the k-points and how they are summed. K is too near its error, so which direction is easier isn't settled.", "In meV per magnetic atom, the energy along [1 −1 0] less that along c is made of +0.0169 from spin–orbit coupling in second variation with smearing, +0.0003 from removing the smearing and −0.0127 from the dipolar fields between the atoms (without a sample's shape). Half the change in each element's spin–orbit energy is Ti +0.0124, V +0.0048, S −0.0002. That splits what two elements cause together equally between them, and would add up to the first part if second order were exact.", "Orbital moments are means over a site's atoms, projected on orthogonalised (Löwdin) atomic orbitals, in second variation, and positive where parallel to the atom's spin.", "The dipolar part is summed over the spin density of the run without spin–orbit coupling. It leaves out each atom's field on itself, taking an atom to be all the points that lie nearest to it. With touching spheres as the atoms, it would be −0.0147 meV per magnetic atom, in place of −0.0127.", "In its projected form, r²SCAN sees the spin density only along the direction that is being tested, so a tilt of the spins away from that direction has no exchange field.", "The finest k-mesh has 1,568 points. The directions' energies are summed on it by tetrahedra, which have no smearing but converge more slowly with the k-mesh. The density, the spin and orbital moments and the elements' shares have a Gaussian smearing of 0.1 eV. The PAW data and the cutoff, of 429 eV, are the defaults of the DFT code."]}, "run_times": {"this_property": ["r²SCAN single point (20 atoms, 196 k-points, spin-polarised): 39 s on 8 vCPUs (Intel Xeon).", "NumPy and SciPy, dipolar sum over the spin density: 10 s on 8 vCPUs (Intel Xeon).", "r²SCAN single point with force-theorem magnetic anisotropy, continued from the converged state (20 atoms, 196 k-points, 1,568-point k-mesh for the non-self-consistent bands, spin-polarised): 5.4 min on 8 vCPUs (Intel Xeon).", "Together these used 49 vCPU-minutes."]}}